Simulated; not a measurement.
{"formula": "Y2ScN3", "space_group": "P-3m1", "property": "infrared spectrum", "method": {"name": "r²SCAN, from the harmonic vibrations at Γ and the Born charges", "program": "dft", "known_error": "In our tests of r²SCAN on 200 measured infrared and Raman lines of 41 crystals, half of the frequencies were within 1.6% and nine in ten within 7%, soft ones worst, but no intensity was compared with a measurement."}, "notes": ["By symmetry, the optical modes are 2A1g + 2Eg, seen in Raman spectra alone; and 3A2u + 3Eu, seen in infrared spectra alone.", "Only a few kinds of bond are examined in naming a mode's motion, so it may also stretch others.", "The lines are at their harmonic, transverse frequencies. Stability away from Γ wasn't calculated. Intensities are areas, averaged over directions and for a mole of the formula as it's written. A relative one has the largest as 100, and is null where symmetry forbids the line. Brackets give the direction of the field that is absorbed. Only the main shares of the kinetic energy are given."], "caution": "The crystal's structure or ground state is in some doubt; see the notes after the results.", "values": {"infrared_active_lines": 6, "strongest_line_cm-1": 222, "its_intensity_km_per_mol": 8726, "total_intensity_km_per_mol": 13685, "highest_polar_longitudinal_frequency_cm-1": 604, "lines": [{"frequency_cm-1": 129, "symmetry": "Eg", "relative_intensity": null, "raman_active": true, "kinetic_energy": "Y 98%"}, {"frequency_cm-1": 146, "symmetry": "Eu (⊥ c)", "relative_intensity": 4, "raman_active": false, "kinetic_energy": "Sc 81%, Y 18%"}, {"frequency_cm-1": 218, "symmetry": "A2u (∥ c)", "relative_intensity": 49, "raman_active": false, "kinetic_energy": "N 82%, Y 18%", "motion": "stretches Y–N"}, {"frequency_cm-1": 222, "symmetry": "Eu (⊥ c)", "relative_intensity": 100, "raman_active": false, "kinetic_energy": "N 84%, Y 15%", "motion": "stretches Y–N"}, {"frequency_cm-1": 272, "symmetry": "A1g", "relative_intensity": null, "raman_active": true, "kinetic_energy": "Y 95%"}, {"frequency_cm-1": 342, "symmetry": "A2u (∥ c)", "relative_intensity": 4, "raman_active": false, "kinetic_energy": "Sc 74%"}, {"frequency_cm-1": 365, "symmetry": "Eu (⊥ c)", "relative_intensity": 0, "raman_active": false, "kinetic_energy": "N 99%", "motion": "stretches Y–N"}, {"frequency_cm-1": 373, "symmetry": "Eg", "relative_intensity": null, "raman_active": true, "kinetic_energy": "N 98%"}, {"frequency_cm-1": 594, "symmetry": "A1g", "relative_intensity": null, "raman_active": true, "kinetic_energy": "N 95%", "motion": "stretches Y–N and Sc–N"}, {"frequency_cm-1": 604, "symmetry": "A2u (∥ c)", "relative_intensity": 0, "raman_active": false, "kinetic_energy": "N 89%", "motion": "stretches Y–N"}]}, "structure": {"cell": {"a": 3.373, "c": 8.256}, "sites": [["Y", "2d", "1/3", "2/3", 0.3266], ["Sc", "1a", 0, 0, 0], ["N", "1b", 0, 0, 0.5], ["N", "2d", "1/3", "2/3", 0.8458]], "relaxed_in": "r²SCAN", "starting_structure": "a calculated one from the Open Quantum Materials Database"}, "ground_state": {"method": "r²SCAN", "program": "dft", "energy_above_hull_meV_per_atom": 51, "magnetic_order": "none"}, "notes_on_the_results": {"notes": ["The Born charges, as means over directions and each element's atoms, are 4.37 for Y, 4.03 for Sc and −4.26 for N.", "The remaining notes are on the crystal's structure and ground state.", "In r²SCAN, a gap as narrow as this crystal's is often half the real one, or less."]}, "run_times": {"this_property": ["r²SCAN DFPT Γ-point phonons, permittivity and Born charges with their ground state (6 atoms, 243 k-points, 1,125-point k-mesh for the density and further k-points of its own for the field's response): 87 s on 4 vCPUs (AMD EPYC 9R45)."]}}